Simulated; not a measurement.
{"formula": "Ti3GeC", "space_group": "Cmcm", "property": "Bader charges", "method": {"name": "r²SCAN, with Bader's analysis of the density", "program": "our DFT code", "known_error": "In our tests on over 100 crystals, our DFT code's and VASP's mean charges of an element differed by 0.01 e in the median, and by about 0.3 e at most, in perchlorates, where our DFT code's match a calculation with all the electrons."}, "notes": ["Sites are numbered by element in the order of the structure's list, and are given only where an element's atoms differ by 0.05 e or more.", "A Bader charge is not an oxidation state: in a salt it's usually smaller, and in an alloy it also counts how the atoms share the space.", "Our own script averages the atoms' charges, and gives any maximum of the density on a bond between two like atoms of a non-metal or metalloid to those atoms.", "Electrons between the atoms, as in an electride, count as an atom's unless the density has a maximum there."], "values": {"mean_charges_e": {"Ti": 1.3, "Ge": -1.74, "C": -2.16}, "charges_of_unlike_sites_e": {"Ti1": 1.25, "Ti2": 1.33}, "mean_basin_volumes_Å3": {"Ti": 10.8, "Ge": 23.4, "C": 13.6}}, "structure": {"cell": {"a": 3.187, "b": 10.52, "c": 8.26}, "sites": [["Ti", "4c", 0, 0.0466, 0.25], ["Ti", "8f", 0, 0.3718, 0.0457], ["Ge", "4c", 0, 0.7484, 0.25], ["C", "4a", 0, 0, 0]], "relaxed_in": "r²SCAN", "starting_structure": "a calculated one from the Alexandria database"}, "ground_state": {"method": "r²SCAN", "program": "our DFT code", "energy_above_hull_meV_per_atom": 0, "magnetic_order": "none"}, "run_times": {"this_property": ["Our DFT code, r²SCAN single point with Bader charges (10 atoms, 648 k-points): 39 s on 4 vCPUs (AMD EPYC)."]}}